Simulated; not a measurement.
{"formula": "K2H2Se", "space_group": "C2/c", "property": "lattice thermal conductivity", "of": {"temperature_K": 600}, "method": {"name": "the phonons' Boltzmann equation by relaxation times, with three-phonon and isotope scattering, and wave-like tunnelling between branches, on forces from r²SCAN", "program": "The DFT code and phono3py 4.13, with our own scripts for the force constants", "known_error": "In our tests near 300 K, some in PBEsol, crystals that were too anharmonic for this method or had imaginary modes came out at 0.3 to 4 times the measured value."}, "notes": ["The crystal is taken as perfectly ordered, and any mixing of its elements on one kind of site, as in a solid solution, would usually lower the conductivity, and greatly if their masses differ widely.", "Hydrogen's zero-point motion is large, and its effect on the force constants is left out.", "Wavevectors q are in the reciprocal axes of the conventional cell.", "The remaining notes are on the crystal's structure and ground state.", "The gap in r²SCAN is typically 20 to 30% too narrow, by our tests."], "caution": "Some of these results are doubtful; see the notes after them.", "values": {"conductivity_W_per_m_K": null}, "structure": {"cell": {"a": 9.573, "b": 5.412, "c": 9.428, "beta": 110.88}, "sites": [["K", "8f", 0.1267, 0.2337, 0.127], ["H", "8f", 0.2216, 0.2986, 0.4805], ["Se", "4e", 0, 0.7276, 0.25]], "relaxed_in": "r²SCAN", "starting_structure": "a calculated one from the Alexandria database"}, "ground_state": {"method": "r²SCAN", "program": "dft", "energy_above_hull_meV_per_atom": 0, "magnetic_order": "none"}, "notes_on_the_results": {"notes": ["The conductivity isn't settled, since the fitted force constants give imaginary phonons, among them one of 19i cm⁻¹ at q = (1/2, 0, 0) (in the Brillouin zone of C2/c), with 98% of its kinetic energy on H, so the crystal may be unstable at 0 K in this method, though the error from the fit or the k-points can be as large in a soft mode.", "With the imaginary modes simply left out, phono3py gives 42 W/(m K) at 600 K, as a mean over directions, with principal values from 0.09 to 64. That is by relaxation times and tunnelling, and without four-phonon scattering. It may be far off, and counts as no value. In our test in DFT, five real crystals with modes of up to 110i cm⁻¹ came out at 0.3 to 1.9 times their measured conductivities.", "Its harmonic spectrum, by frozen waves, leaves it unsettled whether any mode is imaginary. The lowest came out at 9i cm⁻¹ at the zone-boundary point q = (1, 0, 0)."]}, "run_times": {"this_property": ["Drawing of randomly displaced supercells: 1 s on 4 vCPUs (AMD EPYC).", "r²SCAN single point, 92 runs: from 6 s (40 atoms, 2×2×2 k-mesh) to 38 s (50 atoms, 18 k-points) on 16 vCPUs (Intel Xeon), summing to 23 min.", "r²SCAN single point, 54 runs: from 13 s (40 atoms, 6 k-points) to 31 s (30 atoms, 12 k-points) on 4 vCPUs (Intel Xeon), summing to 20 min.", "r²SCAN DFPT permittivity and Born charges with their ground state (10 atoms, 50 k-points, further k-points of its own for the field's response): 15 s on 16 vCPUs (Intel Xeon).", "phono3py, harmonic phonons, after a fit of force constants to given forces (10 atoms, 1,078 q-points): 66 s on 16 vCPUs (AMD EPYC).", "phono3py, phonon Boltzmann transport by relaxation times with three-phonon scattering, after a fit of force constants to given forces (10 atoms, 1,078 q-points): 4.6 min on 16 vCPUs (AMD EPYC).", "Together these used 9.1 vCPU-hours."]}}